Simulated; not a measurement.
{"formula": "Na2Ba6Cr2Ru2O17", "space_group": "P6_3/mmc", "property": "altermagnetism and spin splitting", "method": {"name": "r²SCAN", "program": "dft", "known_error": "Its classing of a given order agreed with a second analysis for all 137 antiferromagnets in our tests, so it is as sure as the calculated order and structure."}, "notes": ["These values belong to the calculated collinear order, which may well not be the real one, and another order would have others.", "The remaining notes are on the crystal's structure and ground state.", "r²SCAN can choose the wrong magnetic order, or give one to a crystal that really has none."], "caution": "The crystal's structure or ground state is in some doubt; see the notes after the results.", "structure": {"cell": {"a": 5.836, "c": 29.645}, "sites": [["Na", "4e", 0, 0, 0.1244], ["Ba", "2a", 0, 0, 0], ["Ba", "2b", 0, 0, 0.25], ["Ba", "4f", "1/3", "2/3", 0.0928], ["Ba", "4f", "1/3", "2/3", 0.6789], ["Cr", "4f", "1/3", "2/3", 0.5523], ["Ru", "4f", "1/3", "2/3", 0.2046], ["O", "4f", "1/3", "2/3", 0.0042], ["O", "6h", 0.4875, -0.025, 0.25], ["O", "12k", 0.1774, 0.3548, 0.1702], ["O", "12k", 0.1764, 0.3528, 0.5732]], "relaxed_in": "r²SCAN", "starting_structure": "a measured one from the Crystallography Open Database"}, "values": {"is_altermagnet": false, "largest_spin_moment_within_a_sphere_μB": 1.39, "best_other_order_less_best_altermagnet_meV_per_magnetic_atom": -23}, "ground_state": {"method": "r²SCAN", "program": "dft", "energy_above_hull_meV_per_atom": 0, "magnetic_order": "antiferromagnetic"}, "notes_on_the_results": {"notes": ["In the calculated order, spins are opposed in all of the Ru–Ru pairs at 2.69 Å. The real crystal's pattern can be another.", "It isn't an altermagnet, since a translation takes one spin's atoms to the other's, which makes the two spins' bands the same at every k-point. Of the orders that were searched, the best altermagnet lies 23 meV per Cr or Ru atom higher. That compares the best order of each sort on the structure and k-points of the search's rougher runs, and so leaves out what each gains by relaxing.", "The remaining notes are on the crystal's structure and ground state.", "In its magnetic order, a distortion shifts atoms by up to 0.05 Å, which is averaged out in the structure that is given.", "Without a U, the gap in r²SCAN of a compound with moments on an open d shell can be several times too narrow.", "The ground state leaves out spin–orbit coupling, which is strong on Ru, and can change or remove the moments, and with them the order and any gap."]}}